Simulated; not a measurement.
{"title": "The residual resistivity of ScAl (CsCl type) with Sc on sites of Al, 6.1 for each 100 of all its sites, which is 12% of its Al sites", "composition, at.%": {"Sc": 56.1, "Al": 43.9}, "the perfect crystal": "ScAl (CsCl type), Pm-3m (221)", "series": ["The residual resistivity of ScAl (CsCl type) with Sc on sites of Al", "The residual resistivity of ScAl (CsCl type) with defects, about 6 for each 100 of all the crystal's sites", "The residual resistivity of aluminides with the other element on sites of Al, about 6 for each 100 of all the crystal's sites"], "method": "The Kubo–Greenwood formula, summed by our own script on the levels and velocities of plane-wave PAW DFT in VASP 6.6.1, in PBEsol, r²SCAN and LDA, all on structures that PBEsol relaxed at 400 eV on 2×2×2 k-points. Each method has one self-consistent run on each cell, on 8 other inequivalent k-points, at 400 eV, with a Gaussian smearing of 0.1 eV and the PBE PAW datasets Al and Sc_sv. The moments are collinear and began parallel, but were free to turn over, and no other magnetic order was tried. Each spin's resistivity is fitted alone, and the two are combined in parallel, as if no spin flipped. PBEsol comes first, since r²SCAN tends to overestimate metals' moments. Since weak moments are easily lost, each run's charge first settled without spin, and moments of 1.2 μB on each Sc then had 20 steps of plain mixing, before Pulay's. The atoms' relaxation had no spin. The perfect crystal was run without spin. A periodic cell conducts perfectly by itself, so each one's conductivity, as a mean over directions, was summed with an added scattering rate η of 0.1 to 0.5 eV (a Lorentzian's half width), and fitted to 1/(ρ + aη) + cη. The result is the cells' mean ρ, and the extrapolation is our own. The atoms are at rest, so it leaves out phonons, as well as grain boundaries, surfaces, spin–orbit coupling and localisation beyond the cell.", "structures found by": "Three supercells of different shapes each had 106 Sc and 106 Al sites. In each, 13 random Al atoms were replaced by Sc. Each cell was shaken and relaxed on the learned potential PET-MAD, and PBEsol then relaxed its atoms and its cell. The disorder is frozen in, and wasn't annealed. We didn't calculate whether the crystal would hold so much, or would hold it in this form, so a real film may instead have other defects, clusters or a second phase.", "our tests": "We compared about 680 of our results with about 3 defects for each 100 sites, in PBEsol, with the dilute limit by another method and program, which they needn't match exactly. In hosts with ample carriers, about 530 defects with no spin gave a median of 0.99 times that limit, with four fifths between 0.78 and 1.22 times, and all between 0.3 and 2.5. Another 70 weak scatterers, whose limit is under 5 µΩ·cm, gave 0.8 to 2.3 times, and 34 that were run with spin 0.2 to 1.9. In semimetals and other hosts with few carriers, 46 gave 0.1 to 3.3 times. That leaves out the cases that we call unresolved and ten whose guests lay in another place, and no larger amount was compared. The functionals share these errors, so their spread is no bound on them.", "lab check": "This method narrowly passed its lab check on crystals. r²SCAN (or PBEsol, for three with moments) was off by a factor of 1.32 on average, where our limit for passing is 1.35, against the measured residual resistivities of 21 crystals with 2 to 26% of vacancies or solutes. It gave 0.6 to 1.3 times the measured value, but 3.5 times for one nitride whose perfect crystal is unstable. It put in the right order all ten pairs that differ only in amount, and whose measured values differ by over 20%. None had interstitials or exchanged atoms, and none was of NiAl, TiN, Ru, Mo, Rh or Ir.", "doubts": ["Its moments began parallel, and its electrons' spins never flip. Unaligned moments or spin–orbit coupling could raise the value. r²SCAN tends to overestimate metals' moments."], "results": {"PBEsol": {"the residual resistivity, in µΩ·cm": 136, "the same from each cell alone, µΩ·cm": [126, 147, 135], "the same from η of 0.2 to 0.6 eV, µΩ·cm": 149, "the same for each spin alone, along the starting moments and against them, as a mean over the cells with spin, µΩ·cm": [280, 270], "the same for the perfect crystal, which should give zero, µΩ·cm": 2.0, "states at the Fermi level, per eV and atom": 0.75, "the perfect crystal's states there": 0.4, "mean and largest size of an atom's moment, μB": [0.0, 0.18]}, "r²SCAN": {"the residual resistivity, in µΩ·cm": 128, "the same from each cell alone, µΩ·cm": [119, 145, 120], "the same from η of 0.2 to 0.6 eV, µΩ·cm": 139, "the same for each spin alone, along the starting moments and against them, as a mean over the cells with spin, µΩ·cm": [300, 220], "the same for the perfect crystal, which should give zero, µΩ·cm": 1.2, "states at the Fermi level, per eV and atom": 0.56, "the perfect crystal's states there": 0.36, "mean and largest size of an atom's moment, μB": [0.06, 0.59], "each cell's net moment and the sum of its atoms' moments' sizes, μB": [[12.1, 13.0], [11.6, 13.0], [9.3, 10.2]]}, "LDA": {"the residual resistivity, in µΩ·cm": 143, "the same from each cell alone, µΩ·cm": [133, 153, 142], "the same from η of 0.2 to 0.6 eV, µΩ·cm": 156, "the same for each spin alone, along the starting moments and against them, as a mean over the cells with spin, µΩ·cm": [290, 290], "the same for the perfect crystal, which should give zero, µΩ·cm": 2.3, "states at the Fermi level, per eV and atom": 0.78, "the perfect crystal's states there": 0.4, "mean and largest size of an atom's moment, μB": [0.0, 0.0], "each cell's net moment and the sum of its atoms' moments' sizes, μB": [[0.0, 0.0], [0.0, 0.0], [0.0, 0.0]]}}, "the methods' range, as % of their mean": 11, "the resistivity over the number of defects for each 100 of all the sites, µΩ·cm": {"PBEsol": 22, "r²SCAN": 21, "LDA": 23}, "the relaxed cells, in PBEsol": {"density, g/cm³": 3.17, "the perfect crystal's density, g/cm³": 3.17, "swelling over the perfect crystal with as many sites, % by volume (unsure by 0.5 points or more)": 3.3, "the largest principal strain of any cell against the perfect crystal, at equal volumes, % (unsure by up to 2 points)": 0.7, "rms move of the atoms from their sites, Å": 0.12, "shortest and typical distance from an atom of the first element to the nearest of the second, Å": {"Al–Al": [3.06, 3.3], "Al–Sc": [2.79, 2.88], "Sc–Sc": [2.88, 3.05]}}, "the first cell": {"vectors, Å": [[0.014, -13.558, 6.761], [3.398, -6.78, -13.517], [16.974, 3.373, 3.384]], "atoms, Å": [["Al", 20.23, -10.2, -6.66], ["Al", 20.2, -3.6, -10.02], ["Al", 3.59, -16.9, -6.83], ["Al", 3.39, -16.95, -3.4], ["Al", 3.35, -13.52, -6.69], ["Al", 3.35, -13.53, -3.4], ["Al", 3.28, -13.53, -0.12], ["Al", 3.48, -13.8, 3.5], ["Al", 3.29, -10.2, -10.17], ["Al", 3.32, -10.18, -6.73], ["Al", 3.39, -10.12, -3.33], ["Al", 3.43, -10.17, 3.49], ["Al", 3.31, -6.81, -10.16], ["Al", 3.47, -6.76, -6.81], ["Al", 3.41, -6.83, -3.26], ["Al", 3.41, -6.58, 3.37], ["Al", 3.5, -3.39, -6.83], ["Al", 3.4, -3.3, -3.34], ["Al", 3.25, -3.51, -0.01], ["Al", 3.45, -0.02, 0.05], ["Al", 6.8, -16.97, -3.4], ["Al", 6.81, -13.54, -6.69], ["Al", 6.93, -13.5, -3.4], ["Al", 6.79, -13.64, -0.11], ["Al", 6.95, -13.51, 3.38], ["Al", 6.78, -10.24, -10.07], ["Al", 6.8, -10.06, -6.77], ["Al", 6.78, -10.14, -3.42], ["Al", 6.63, -10.12, 0.16], ["Al", 6.67, -10.17, 6.67], ["Al", 6.81, -6.84, -10.04], ["Al", 6.75, -6.83, -3.5], ["Al", 6.71, -6.77, 0.04], ["Al", 6.91, -6.77, 3.38], ["Al", 6.92, -3.41, -3.55], ["Al", 6.87, -3.4, 0.1], ["Al", 6.92, -3.39, 3.35], ["Al", 6.82, -0.1, 0.14], ["Al", 10.27, -16.86, -3.41], ["Al", 10.28, -13.49, -6.59], ["Al", 10.26, -13.5, -0.12], ["Al", 10.26, -10.13, -6.77], ["Al", 10.21, -10.26, -3.3], ["Al", 10.23, -10.09, -0.06], ["Al", 10.08, -10.26, 3.41], ["Al", 10.29, -10.18, 6.78], ["Al", 10.3, -6.9, -10.21], ["Al", 10.15, -6.87, -6.83], ["Al", 10.24, -6.76, -3.3], ["Al", 10.23, -6.82, -0.08], ["Al", 10.22, -6.74, 3.42], ["Al", 10.12, -3.47, -6.7], ["Al", 10.2, -3.43, -0.16], ["Al", 10.24, -3.45, 3.42], ["Al", 10.24, -0.04, -0.13], ["Al", 13.72, -17.01, -3.39], ["Al", 13.59, -13.53, -6.74], ["Al", 13.45, -13.54, -3.36], ["Al", 13.6, -13.54, 0.01], ["Al", 13.47, -13.58, 3.31], ["Al", 13.65, -10.14, -6.74], ["Al", 13.65, -10.13, -3.37], ["Al", 13.66, -10.11, 0.06], ["Al", 13.7, -10.14, 3.28], ["Al", 13.51, -10.14, 6.9], ["Al", 13.57, -6.82, -10.13], ["Al", 13.64, -6.86, -6.74], ["Al", 13.62, -6.81, -3.41], ["Al", 13.59, -6.76, 0.02], ["Al", 13.5, -6.7, 3.33], ["Al", 13.64, -6.75, 6.82], ["Al", 13.64, -3.45, -6.75], ["Al", 13.48, -3.42, -3.48], ["Al", 13.61, -3.46, 0.02], ["Al", 13.5, -3.5, 3.34], ["Al", 13.57, -0.04, 0.0], ["Al", 13.67, 0.07, 3.33], ["Al", 16.97, -13.68, -3.34], ["Al", 16.96, -13.61, -0.02], ["Al", 16.96, -13.51, 3.39], ["Al", 16.99, -10.21, -6.68], ["Al", 16.97, -10.16, -3.34], ["Al", 16.94, -10.19, 0.09], ["Al", 16.91, -10.13, 6.6], ["Al", 16.94, -6.86, -6.68], ["Al", 16.97, -6.76, -3.34], ["Al", 16.92, -6.68, -0.11], ["Al", 17.14, -6.94, 3.62], ["Al", 16.93, -3.34, -6.87], ["Al", 16.95, -3.39, -3.34], ["Al", 16.9, -3.41, -0.09], ["Al", 17.03, -3.24, 3.36], ["Al", 16.9, -0.05, 0.03], ["Sc", 5.05, -11.83, -8.39], ["Sc", 5.09, -18.71, -5.07], ["Sc", 5.1, -15.21, -5.03], ["Sc", 5.09, -15.22, -1.78], ["Sc", 5.08, -11.83, -5.06], ["Sc", 5.11, -11.86, -1.73], ["Sc", 5.1, -12.07, 1.68], ["Sc", 5.15, -12.09, 5.1], ["Sc", 5.0, -8.54, -8.48], ["Sc", 5.04, -8.5, -5.09], ["Sc", 5.14, -8.49, -1.7], ["Sc", 5.08, -8.32, 1.81], ["Sc", 3.32, -10.12, 0.18], ["Sc", 5.15, -8.25, 5.1], ["Sc", 5.04, -5.11, -8.57], ["Sc", 4.98, -5.09, -5.0], ["Sc", 5.16, -5.03, -1.71], ["Sc", 5.14, -5.01, 1.73], ["Sc", 3.34, -6.77, -0.02], ["Sc", 8.58, -11.83, -8.41], ["Sc", 5.11, -15.24, 1.66], ["Sc", 5.19, -1.81, -1.62], ["Sc", 5.06, -1.78, 1.73], ["Sc", 8.56, -18.68, -5.01], ["Sc", 8.51, -15.26, -5.08], ["Sc", 6.81, -16.97, -6.93], ["Sc", 8.54, -15.29, -1.73], ["Sc", 8.51, -11.77, -5.11], ["Sc", 8.42, -11.76, -1.63], ["Sc", 8.5, -11.84, 1.57], ["Sc", 8.49, -11.87, 5.21], ["Sc", 8.55, -8.55, -8.5], ["Sc", 8.58, -8.51, -5.02], ["Sc", 8.44, -8.46, -1.69], ["Sc", 8.55, -8.45, 1.66], ["Sc", 8.53, -8.46, 5.13], ["Sc", 6.7, -10.21, 3.39], ["Sc", 11.96, -15.32, -5.1], ["Sc", 8.62, -5.12, -8.58], ["Sc", 8.59, -5.26, -5.04], ["Sc", 6.8, -6.74, -6.8], ["Sc", 8.42, -5.15, -1.68], ["Sc", 8.58, -5.12, 1.66], ["Sc", 11.92, -11.86, -8.41], ["Sc", 8.5, -15.16, 1.55], ["Sc", 6.84, -3.54, -6.74], ["Sc", 8.42, -1.74, -1.65], ["Sc", 8.64, -1.76, 1.67], ["Sc", 11.96, -8.5, -8.43], ["Sc", 8.53, -11.86, 8.44], ["Sc", 11.96, -15.34, -1.66], ["Sc", 11.96, -11.76, -5.06], ["Sc", 12.0, -11.78, -1.65], ["Sc", 10.24, -13.5, -3.36], ["Sc", 11.89, -11.79, 1.66], ["Sc", 11.97, -11.8, 5.04], ["Sc", 10.18, -13.6, 3.41], ["Sc", 11.89, -8.48, -5.04], ["Sc", 11.96, -8.47, -1.7], ["Sc", 11.87, -8.48, 1.72], ["Sc", 11.89, -8.48, 5.05], ["Sc", 15.24, -15.17, -5.05], ["Sc", 11.91, -5.11, -8.45], ["Sc", 11.91, -5.19, -5.15], ["Sc", 11.94, -5.11, -1.72], ["Sc", 11.83, -5.09, 1.61], ["Sc", 11.91, -5.1, 5.15], ["Sc", 11.91, -1.72, -5.19], ["Sc", 11.97, -1.75, -1.67], ["Sc", 10.14, -3.34, -3.45], ["Sc", 11.87, -1.74, 1.68], ["Sc", 15.34, -8.49, -8.48], ["Sc", 11.84, 1.57, 1.67], ["Sc", 15.22, -15.22, -1.69], ["Sc", 15.29, -11.89, -5.0], ["Sc", 15.29, -11.87, -1.69], ["Sc", 15.29, -11.91, 1.68], ["Sc", 15.2, -11.89, 5.06], ["Sc", 15.3, -8.5, -5.03], ["Sc", 15.29, -8.47, -1.67], ["Sc", 15.32, -8.33, 1.69], ["Sc", 15.1, -8.42, 5.06], ["Sc", 15.35, -8.48, 8.49], ["Sc", 15.28, -5.19, -8.42], ["Sc", 15.31, -5.09, -5.07], ["Sc", 15.2, -5.07, -1.75], ["Sc", 15.34, -5.1, 1.75], ["Sc", 15.27, -5.07, 5.02], ["Sc", 18.65, -11.91, -4.96], ["Sc", 15.27, -1.71, -5.05], ["Sc", 15.22, -1.7, -1.75], ["Sc", 15.2, -1.78, 1.68], ["Sc", 15.16, -1.78, 5.07], ["Sc", 15.27, 1.7, 1.58], ["Sc", 18.57, -5.18, -8.32], ["Sc", 18.74, -15.21, -1.7], ["Sc", 16.99, -17.0, -3.38], ["Sc", 18.65, -11.9, -1.7], ["Sc", 18.67, -11.92, 1.65], ["Sc", 1.72, -15.33, 1.68], ["Sc", 18.64, -8.47, -5.01], ["Sc", 18.63, -8.47, -1.65], ["Sc", 1.64, -11.76, -1.81], ["Sc", 1.94, -12.09, 1.88], ["Sc", 17.03, -10.03, 3.47], ["Sc", 1.65, -12.11, 5.15], ["Sc", 18.61, -5.07, -5.05], ["Sc", 18.71, -5.04, -1.7], ["Sc", 1.56, -8.49, -1.72], ["Sc", 1.62, -8.27, 1.78], ["Sc", 5.11, -15.05, -8.43], ["Sc", 17.15, -6.85, 6.7], ["Sc", 18.63, -1.71, -5.05], ["Sc", 1.72, -5.06, -5.09], ["Sc", 1.67, -5.09, -1.84], ["Sc", 1.61, -5.06, 1.82], ["Sc", 1.63, -1.69, -1.67], ["Sc", 5.13, -8.48, -11.77], ["Sc", 16.92, -0.04, 3.39]]}, "run_times": ["relaxations with the learned potential PET-MAD, and not DFT, 4 runs (212 atoms): 29 to 869 s each on 4 vCPUs (AMD EPYC).", "PBEsol relaxation, in VASP, 5 runs (212 atoms): 1,209 to 6,490 s each on 32 vCPUs (AMD EPYC, Intel Xeon).", "r²SCAN single point with optical matrix elements, in VASP, 6 runs (212 atoms): 3,222 to 33,911 s each on 32 vCPUs (AMD EPYC, Intel Xeon).", "PBEsol single point with optical matrix elements, in VASP, 6 runs (212 atoms): 2,162 to 14,122 s each on 32 vCPUs (AMD EPYC, Intel Xeon).", "LDA single point with optical matrix elements, in VASP, 6 runs (212 atoms): 2,125 to 13,318 s each on 32 vCPUs (AMD EPYC, Intel Xeon)."]}